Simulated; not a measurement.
{"formula": "CaO2", "space_group": "C2/c", "property": "phonon spectrum", "method": {"name": "harmonic phonons by finite displacements in r²SCAN", "program": "The DFT code for the forces and phonopy 4.13 for the interpolation, with our own scripts for the force constants and sums", "known_error": "In our tests of r²SCAN on insulators without moments, the highest optical frequency at Γ, without any longitudinal shift, was typically 1.3% from the measured one (91 crystals) and the entropy at 298 K 1.2% (62), with nine in ten within about 6 and 4%, but one soft polar mode was 30% too low."}, "notes": ["The force constants are from frozen waves at 14 distinct wavevectors, on a superlattice that is at least 13 Å across.", "The LO–TO splitting is from Born charges and ε∞ found by perturbation theory with r²SCAN.", "The sums over the modes are given whether or not the crystal survives to each temperature, and leave out anharmonicity and thermal expansion.", "An instability between the calculated wavevectors could be missed, as could a weak one to a uniform strain.", "The Debye temperature is that of a Debye spectrum with the same mean frequency, and can lie far from the usual one, which rests on the sound waves.", "The dispersion's lines are in the reciprocal axes of the conventional cell, and run from Γ up to the wave that doubles the primitive cell. A point with * is interpolated, which is least sure for the lowest branches, and can make a real mode imaginary. At ζ = 0 the longitudinal modes have their shift for that direction.", "Wavevectors q are in the reciprocal axes of the conventional cell.", "The remaining notes are on the crystal's structure and ground state.", "The gap in r²SCAN is typically 20 to 30% too narrow, by our tests."], "structure": {"cell": {"a": 7.085, "b": 3.557, "c": 6.691, "beta": 118.87}, "sites": [["Ca", "4e", 0, 0.1578, 0.25], ["O", "8f", 0.1662, 0.3433, 0.0197]], "relaxed_in": "r²SCAN", "starting_structure": "a calculated one from the Open Quantum Materials Database"}, "values": {"has_imaginary_modes": false, "highest_frequency_cm-1": 892, "optical_frequencies_at_gamma_cm-1": [168, 183, 195, 224, 276, 278, 307, 311, 336, 343, 357, 367, 377, 890, 892], "frequencies_at_zone_boundary_cm-1": {"q = (0, 0, 1/2)": [97, 97, 129, 129, 201, 201, 217, 217, 300, 300, 317, 317, 349, 349, 464, 464, 891, 891], "q = (1, 0, 1/2)": [134, 134, 197, 197, 256, 256, 278, 278, 297, 297, 326, 326, 357, 357, 379, 379, 887, 887], "q = (1, 0, 0)": [145, 146, 160, 174, 250, 267, 274, 296, 311, 312, 328, 328, 328, 371, 374, 383, 887, 888], "q = (1/2, 1/2, 0)": [154, 165, 191, 193, 202, 247, 263, 282, 301, 302, 312, 328, 328, 348, 356, 384, 886, 892], "q = (1/2, 1/2, 1/2)": [157, 168, 173, 191, 192, 246, 275, 277, 300, 311, 315, 322, 326, 335, 376, 381, 886, 892]}, "dispersion_cm-1": {"(ζ, 0, 0)": {"ζ = 0": [0, 0, 0, 168, 183, 195, 242, 276, 282, 311, 336, 343, 357, 367, 377, 468, 890, 892], "ζ = 1/4*": [56, 57, 100, 184, 185, 203, 256, 274, 282, 310, 324, 334, 356, 357, 388, 461, 890, 892], "ζ = 1/2": [106, 107, 161, 197, 204, 248, 256, 272, 289, 296, 315, 327, 353, 354, 384, 445, 889, 890], "ζ = 3/4*": [141, 142, 155, 184, 246, 263, 273, 274, 302, 306, 320, 322, 339, 353, 382, 415, 888, 888], "ζ = 1": [145, 146, 160, 174, 250, 267, 274, 296, 311, 312, 328, 328, 328, 371, 374, 383, 887, 888]}, "(0, ζ, 0)": {"ζ = 0": [0, 0, 0, 181, 183, 195, 224, 276, 278, 307, 336, 343, 357, 367, 376, 488, 890, 892], "ζ = 1/4*": [86, 107, 161, 183, 204, 229, 234, 273, 275, 307, 324, 326, 341, 343, 354, 467, 890, 891], "ζ = 1/2": [152, 181, 211, 211, 222, 253, 253, 270, 289, 305, 309, 315, 322, 337, 340, 411, 888, 890], "ζ = 3/4*": [139, 157, 172, 237, 249, 274, 276, 285, 294, 304, 314, 322, 323, 335, 361, 395, 888, 888], "ζ = 1": [145, 146, 160, 174, 250, 267, 274, 296, 311, 312, 328, 328, 328, 371, 374, 383, 887, 888]}, "(0, 0, ζ)": {"ζ = 0": [0, 0, 0, 168, 183, 195, 225, 276, 282, 311, 336, 343, 357, 367, 377, 494, 890, 892], "ζ = 1/8*": [24, 34, 52, 159, 189, 190, 225, 278, 284, 310, 331, 336, 352, 356, 400, 492, 890, 892], "ζ = 1/4*": [49, 66, 103, 144, 174, 199, 225, 279, 289, 303, 310, 333, 349, 353, 425, 487, 890, 892], "ζ = 3/8*": [74, 95, 126, 147, 160, 208, 222, 248, 295, 305, 306, 327, 349, 350, 447, 477, 891, 892], "ζ = 1/2": [97, 97, 129, 129, 201, 201, 217, 217, 300, 300, 317, 317, 349, 349, 464, 464, 891, 891]}}, "density_of_states": {"bin_width_cm-1": 50, "percent_of_modes": [0, 2, 7, 13, 11, 18, 27, 9, 3, 1, 0, 0, 0, 0, 0, 0, 0, 11]}, "mean_frequency_cm-1": 339, "mean_frequency_by_element_cm-1": {"Ca": 234, "O": 392}, "debye_temperature_of_the_mean_frequency_K": 651, "widest_gap_cm-1": 388, "branch_groups": [{"branches": 16, "range_cm-1": [0, 498], "kinetic_energy_percent": {"O": 63, "Ca": 37}}, {"branches": 2, "range_cm-1": [886, 892], "kinetic_energy_percent": {"O": 100}}], "zero_point_energy_meV_per_atom": 63.1, "vibrational_free_energy_meV_per_atom": {"50 K": 63, "100 K": 62, "200 K": 54, "298 K": 38, "600 K": -49, "1000 K": -219}, "vibrational_entropy_J_per_K_mol_atoms": {"50 K": 0.6, "100 K": 3.6, "200 K": 12.1, "298 K": 19.4, "600 K": 34.6, "1000 K": 46.8}, "isochoric_heat_capacity_J_per_K_mol_atoms": {"50 K": 1.7, "100 K": 7.9, "200 K": 16.3, "298 K": 19.8, "600 K": 23.3, "1000 K": 24.3}, "isochoric_specific_heat_at_298_K_J_per_g_K": 0.825, "mean_on_site_force_constant_N_per_m": {"Ca": 146, "O": 196}, "rms_displacement_along_one_axis_at_298_K_Å": {"Ca": 0.077, "O": 0.086}, "rms_displacement_along_one_axis_at_0_K_Å": {"Ca": 0.046, "O": 0.059}, "rms_displacement_by_axis_at_298_K_Å": {"Ca": {"a": 0.08, "b": 0.076, "c": 0.078}, "O": {"a": 0.082, "b": 0.087, "c": 0.088}}}, "ground_state": {"method": "r²SCAN", "program": "dft", "energy_above_hull_meV_per_atom": 0, "magnetic_order": "none"}, "notes_on_the_results": {"notes": ["The optical frequencies at Γ are without the shift of the longitudinal modes, which takes none above the highest.", "The zone's boundary is listed only where a wave doubles the cell. The softest mode there has 56% of its kinetic energy on Ca and 44% on O, and moves the atoms mostly along a."]}, "run_times": {"this_property": ["r²SCAN single point, 44 runs: from 8 s (6 atoms, 192 k-points) to 17 s (12 atoms, 96 k-points) on 4 vCPUs (AMD EPYC), summing to 10 min.", "r²SCAN single point, 56 runs (24 atoms, 48 k-points): 8 to 13 s each on 16 vCPUs (AMD EPYC), summing to 9.6 min.", "r²SCAN DFPT permittivity and Born charges with their ground state (6 atoms, 144 k-points, further k-points of its own for the field's response): 10 s on 16 vCPUs (AMD EPYC).", "phonopy, phonon spectrum and thermal properties from given force constants (6 atoms): 3 s on 4 vCPUs (AMD EPYC).", "phonopy, phonon density of states from given force constants (6 atoms): 2 s on 4 vCPUs (AMD EPYC).", "phonopy, phonon dispersion from given force constants (6 atoms): 2 s on 4 vCPUs (AMD EPYC).", "Together these used 3.3 vCPU-hours."]}}